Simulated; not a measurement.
{"formula": "Sr2YFe2AlO7", "space_group": "Ima2", "property": "orbital make-up of the electronic states", "method": {"name": "r²SCAN+U (U = 2.5 eV on Fe), with Löwdin's projections of the states", "program": "our DFT code", "known_error": "In our tests on eleven compounds of Cr to Ni, VASP's U, which acts on other orbitals than our DFT code's, gave the d states 1 to 9 points more of the valence edge, in one made the lowest empty state another band's, and moved the d states' centre up by up to 0.4 eV and the anion's p down by up to 0.6 in the five where those were compared, while another choice of orbitals often changes a share by 10 to 60% of itself."}, "notes": ["Our DFT code projects the states on free atoms' orbitals, made orthogonal by Löwdin's method, and our own script averages over energy, so counts and shares are approximate.", "A shell's centre is the mean energy of the middle 80% of its filled states, over all its element's atoms, and its marks are the means around their 10% and 90% points. Its count includes its share of the bonds, so a formally empty shell has one too.", "What a shell has below the lowest energy that is counted, as in the 2s bands of N, O and F, is left out, so its count can be short.", "Energies are from the valence-band top, and states are counted down to −12 eV. A shell may have gaps between its marks, so its centre is a mean and needn't be a level. Weight in a distant band can pull a mark far out, and the centre too.", "The U lowers the filled states of the shell that it acts on and raises the empty ones, so these figures depend on its size.", "The shares of the highest filled and the lowest empty state are means over any states that are degenerate with them. Those within 0.3 eV can differ, since a flatter band nearby can outweigh that state.", "The rest of the states lies in shells that aren't named, such as most elements' outer s, or in no orbital, as between the atoms. At the lowest empty state it is so large that the named shells are a poor description. Most metals' empty p shells aren't projected on, so their neighbours' counts and shares take in part of that weight.", "The empty d shell of Sr is projected on for the shares, and not for the counts.", "The d shells of Sr and Y are wide enough to take in part of the neighbours' states, so their weight in the filled states can be too high.", "The remaining notes are on the crystal's structure and ground state.", "In our tests on oxides, the gap in r²SCAN with a U missed measured ones by 0.5 eV on average, and was about as often too wide as too narrow.", "r²SCAN+U can choose the wrong magnetic order, or give one to a crystal that really has none."], "caution": "The crystal's structure or ground state is in some doubt; see the notes after the results.", "values": {"filled_shells": {"Y 4d": {"electrons_per_atom": 1.2, "centre_eV": -4.2, "lower_mark_eV": -6.0, "upper_mark_eV": -2.3}, "Fe 3d": {"electrons_per_atom": 6.2, "centre_eV": -3.71, "lower_mark_eV": -6.0, "upper_mark_eV": -0.6}, "Al 3p": {"electrons_per_atom": 0.7, "centre_eV": -5.17, "lower_mark_eV": -6.6, "upper_mark_eV": -3.3}, "O 2p": {"electrons_per_atom": 5.2, "centre_eV": -3.96, "lower_mark_eV": -6.0, "upper_mark_eV": -2.2}}, "shares_within_0.3_eV_of_the_valence_band_top_percent": {"Fe 3d": 77, "O 2p": 19, "Sr 4d": 1, "Y 4d": 1, "the rest": 3}, "shares_within_0.3_eV_of_the_conduction_band_bottom_percent": {"Fe 3d": 33, "Y 4d": 17, "O 2p": 8, "Sr 4d": 2, "Al 3p": 1, "the rest": 38}, "shares_of_the_highest_filled_state_percent": {"Fe 3d": 71, "O 2p": 25, "Sr 4d": 1, "the rest": 3}, "shares_of_the_lowest_empty_state_percent": {"Fe 3d": 28, "Y 4d": 13, "O 2p": 5, "Sr 4d": 2, "Al 3p": 1, "the rest": 52}}, "structure": {"cell": {"a": 21.856, "b": 5.763, "c": 5.529}, "sites": [["Sr", "8c", 0.1558, 0.0207, 0], ["Y", "4a", 0, 0, 0.0243], ["Fe", "8c", 0.0812, 0.5049, 1.0072], ["Al", "4b", 0.25, 0.5719, 0.0086], ["O", "4b", 0.25, 0.6803, 0.3119], ["O", "8c", 0.063, 0.2017, 0.7775], ["O", "8c", 0.0724, 0.7037, 0.7208], ["O", "8c", 0.1806, 0.0693, 0.4604]], "relaxed_in": "r²SCAN+U (U = 2.5 eV on Fe)", "starting_structure": "a calculated one from the Materials Project"}, "ground_state": {"method": "r²SCAN+U", "program": "our DFT code", "energy_above_hull_meV_per_atom": 62, "magnetic_order": "antiferromagnetic"}, "notes_on_the_results": {"notes": ["The remaining notes are on the crystal's structure and ground state.", "The lowest calculated mixture of competing phases rests on the fitted energy of Fe, with which that metal's compounds are usually off by 0.1 eV for each of its atoms, and seldom by over 0.3. Alloys and other metal-rich compounds of Fe are left out in r²SCAN+U, and one of them might lower the mixture.", "The electrons with a U may settle in several states, and this is the lowest that a search found in this cell."]}, "run_times": {"this_property": ["Our DFT code, r²SCAN+U single point with density of states, 2 runs (26 atoms, 5×5×5 k-mesh, 11×11×11 k-mesh for the density of states, spin-polarised): 9.0 to 9.2 min each on 16 vCPUs (AMD EPYC).", "Of these, the runs added for the analysis of the shells (methods run: r²SCAN+U) used 2.4 vCPU-hours.", "Of these, the runs added for the analysis of the band edges (methods run: r²SCAN+U) used 2.5 vCPU-hours.", "A calculation may also rest on runs that weren't added for it."]}}